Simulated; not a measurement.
{"property": "core-level binding energies and their shifts (XPS)", "surface": "amorphous InGaZnO₄ with 6.9 OH per nm²", "species": "EtOH (ethanol), adsorbed whole. Its O is bonded to 1 Ga of the surface. It donates 1 hydrogen bond.", "structure_from": "r²SCAN+rVV10 in our DFT code relaxed it, after a search with a learned potential. It's the lowest structure found in which the adsorbate stays whole, and its reactions, which may lead lower, weren't searched for. In that functional it lies at -1.16 eV from the clean slab and the free adsorbate.", "series": ["Core levels after adsorption of water and the alcohols, ROH, on amorphous InGaZnO₄ with 6.9 OH per nm², changing the group R", "Core levels after adsorption of EtOH on hydroxylated amorphous oxides, changing the oxide"], "slab": "The slab was cut from a glass that the learned potential PET-MAD-S 1.6 quenched from the melt, and that r²SCAN+rVV10 relaxed to zero stress. Its lower part is held, and carries three split water molecules. That potential placed the water, and annealed the slab, and r²SCAN+rVV10 then chose among several forms. Here its cell has 56 O, 12 Zn, 12 In, 12 Ga, 20 H and 2 C in all, on 1.16 nm², which makes 0.86 of the added species per nm². This is one patch of 1.2 nm² of one glass, whose sites differ from each other and from other patches'. The clean face is metastable, as a rearranged form of a slab of 105 atoms lies about 0.4 eV lower in r²SCAN+rVV10.", "definition": "A binding energy is the energy that takes one electron out of that atom's core shell, with the other electrons relaxed and the nuclei held, as in the main line of an X-ray photoelectron spectrum (XPS). It counts from the clean face's vacuum level, with the substrate's own lines held where they are on the clean face, as spectra are aligned in practice. A measured spectrum counts from the sample's Fermi level, and so lies several eV lower, so it's the distances between the lines here, the substrate's included, that compare with one. A shift is this line less the other, so that a positive one is a higher binding energy. Its initial-state part is the change in the depth of the shell's Kohn–Sham level without a hole, and its final-state part is the rest, which is negative where the hole is better screened. Satellites, multiplets and vibrations are left out.", "method": "Plane-wave PAW DFT in VASP 6.6.1, in r²SCAN, HSE06 and PBEsol, all on that one structure, with a cutoff of 450 eV, real-space projectors, Gaussian smearing of 0.05 eV, the Γ point, and the Coulomb kernel cut off across the vacuum. The PAW files are O, Zn, In_d, Ga_d, H and C. Each energy is the difference of two self-consistent total energies, with and without the hole (ΔSCF). The hole is spherical and has no spin, and the rest of the core is frozen. The runs have no spin. The electron leaves the slab. Our own classical correction turns the thin slab, with a hole in every cell, into a thick solid with one hole. It treats the hole as a charge in a layered dielectric (after Komsa and Pasquarello, Phys. Rev. Lett. 110, 095505, 2013), whose permittivity is the slab's own answer to a field in r²SCAN. With a hole the bands' fillings are held, with few or no empty bands, so VASP's warnings of too few bands and of their order are expected. The energy is minimised until a step gains under 3 meV, or for at most 16 steps (twice, if those still gain over 30), in PBEsol from the ground state's orbitals, and then in each other functional from the last one's. That aims at the state which grows out of the ground state, though where the hole pulls an empty level down, electrons can drift into it. Charges are Bader's, from critic2, and count the hole's own. They're only a rough guide to a shift, since a hole makes its atom's basin swell, and the border between two atoms of one element moves easily. So a species' gain of Bader electrons overstates what the hole draws from the slab, most of all where its atom is bonded to the surface. A bond here is a distance within about 0.4 Å of the sum of two covalent radii.", "scale": "The calculation gives only differences, so each functional is made to match one measured line of each element, which no shift depends on: O 1s at 539.9 eV in H2O gas (as given by Ozaki et al., 2016); C 1s at 290.84 eV in CH4 gas (as given by Wang and Chong, 2025); Ga 2p3/2 at 1116.4 eV from the Fermi level in gallium (as given by the X-Ray Data Booklet), with HSE06 made to match r²SCAN on GaMe3 gas instead; In 3d5/2 at 443.9 eV from the Fermi level in indium (as given by the X-Ray Data Booklet), with HSE06 made to match r²SCAN on InMe3 gas instead; Zn 2p3/2 at 1021.8 eV from the Fermi level in zinc (as given by the X-Ray Data Booklet), with HSE06 made to match r²SCAN on ZnMe2 gas instead. ", "known_errors": "Our lab check was on OH, water and small molecules on oxides, half of them on TiO₂. r²SCAN missed 14 measured shifts between two lines of one element in one sample by 0.30 eV on average, or 11% of their mean size (HSE06 by 0.31 eV and PBEsol by 0.29 eV), and by 1.1 at most, and had the right sign in 14 of the 14 of 0.2 eV or more. It missed 4 distances between lines of unlike elements by 0.34 eV on average, or 0.16% (HSE06 by 0.26 eV and PBEsol by 0.53 eV), and by 0.5 at most. That met our own marks. It had no case like this one, with such a species on this sort of substrate, so these values' errors may be larger. The scale of Ga, In and Zn is set in a metallic crystal, and carries over to other materials less well. On such scales r²SCAN's binding energies of gases were off from measurements by -0.1 to +0.1 eV for Sn, -1.2 to -0.3 eV for Ti, -1.1 to -0.3 eV for Cr, +0.3 to +0.4 eV for Fe and +0.2 to +0.9 eV for Co (at most 0.3%), and no other element was tested. A distance between such a line and another element's has that error too, and shifts between like compounds should be surer. On the molecules by which we chose the PAW files, r²SCAN's shifts differed on average from those of all-electron PySCF, whose whole core relaxes, by 0.03 eV for O (2%; 8 molecules; 0.05 eV in the final-state part alone), 0.05 eV for C (1%; 10 molecules; 0.03 eV in the final-state part alone), 0.04 eV for Ga (2%; 4 molecules; 0.29 eV in the final-state part alone), 0.04 eV for In (2%; 3 molecules; 0.08 eV in the final-state part alone) and 0.14 eV for Zn (6%; 3 molecules; 0.29 eV in the final-state part alone). In tests on a few insulators and semiconductors, a line moved by 0.03 eV on average and 0.16 at most with the holes twice as far apart, at the same coverage (21 holes, in PBEsol); by 0.03 eV on average and 0.10 at most with a thicker slab (9 holes, in PBEsol); by 0.01 eV on average and 0.08 at most with a finer k-mesh (15 holes, in PBEsol); by 0.03 eV on average and 0.13 at most with a cutoff of 600 eV and exact projectors (9 holes, in r²SCAN). Between our thin slabs of one compound, the distance of the substrate's own lines from each other varies by up to about 0.4 eV (0.7 in SrTiO₃). No shift of a surface species from a free molecule was checked against measurements, and such a one also has the error of the face's vacuum level. The lines are for this coverage, and include the field of the species in the other cells. In three PBEsol tests outside metals, a quarter of the coverage moved a line by 0.14 to 0.37 eV, or 14 to 27% of the species' change to the vacuum level. A line also depends on its structure: bonds 0.02 Å shorter moved one molecule's Hf 4f by 0.22 eV.", "substrate": {"about": "Its own lines are of a hole on one atom near the clean slab's middle, which is only 5 Å under its outermost atoms, moved by their initial-state shifts to the mean of that element's atoms there.", "binding_energy_eV": {"In 3d5/2": {"r²SCAN": 448.97, "HSE06": 449.05, "PBEsol": 448.82}, "Ga 2p3/2": {"r²SCAN": 1121.72, "HSE06": 1121.84, "PBEsol": 1121.49}, "Zn 2p3/2": {"r²SCAN": 1025.85, "HSE06": 1025.97, "PBEsol": 1025.75}, "O 1s": {"r²SCAN": 534.55, "HSE06": 534.54, "PBEsol": 534.64}}, "standard_deviation_of_those_atoms'_levels_in_r²SCAN_eV": {"In": 0.35, "Ga": 0.36, "Zn": 0.21, "O": 0.43}, "electronic_permittivity_in_the_slab's_middle_in_r²SCAN": 4.0, "change_of_the_vacuum_level_from_the_clean_face's_in_r²SCAN_eV": -0.32}, "lines": [{"line": "O 1s", "atom": "O1", "which_is": "O in EtOH, bonded to H and C, and to Ga of the surface", "atoms_like_it_with_itself": 1, "bond_lengths_ang": {"H": [1.0], "C": [1.44], "surface Ga": [2.19]}, "hydrogen_bonds": ["donated to O, 1.64 Å from the H"], "height_over_the_clean_face's_outermost_heavy_atom_ang": -1.1, "binding_energy_eV": {"r²SCAN": 537.5, "HSE06": 537.54, "PBEsol": 537.46}, "shifts": [{"from": "the substrate's own line", "eV": {"r²SCAN": 2.95, "HSE06": 3.0, "PBEsol": 2.82}, "initial-state_part_in_r²SCAN_eV": 1.41, "final-state_part_in_r²SCAN_eV": 1.54}, {"from": "free EtOH's O bonded to H and C", "eV": {"r²SCAN": -1.26, "HSE06": -1.22, "PBEsol": -1.37}, "initial-state_part_in_r²SCAN_eV": 0.76, "final-state_part_in_r²SCAN_eV": -2.02}], "in_r²SCAN": {"bader_charge_without_and_with_the_hole_e": [-1.26, -0.77], "species'_gain_of_bader_electrons_with_the_hole": 0.21, "correction_for_the_hole's_images_already_included_eV": 2.7}}, {"line": "C 1s", "atom": "C2", "which_is": "C in EtOH, bonded to 2 H, O and C", "atoms_like_it_with_itself": 1, "bond_lengths_ang": {"H": [1.09, 1.09], "O": [1.44], "C": [1.51]}, "height_over_the_clean_face's_outermost_heavy_atom_ang": -1.0, "binding_energy_eV": {"r²SCAN": 291.14, "HSE06": 291.23, "PBEsol": 291.01}, "shifts": [{"from": "free EtOH's C bonded to 2 H, O and C", "eV": {"r²SCAN": -1.2, "HSE06": -1.15, "PBEsol": -1.35}, "initial-state_part_in_r²SCAN_eV": 0.39, "final-state_part_in_r²SCAN_eV": -1.59}], "in_r²SCAN": {"bader_charge_without_and_with_the_hole_e": [0.53, -0.59], "species'_gain_of_bader_electrons_with_the_hole": 0.15, "correction_for_the_hole's_images_already_included_eV": 2.73}}, {"line": "C 1s", "atom": "C3", "which_is": "C in EtOH, bonded to 3 H and C", "atoms_like_it_with_itself": 1, "bond_lengths_ang": {"H": [1.09, 1.09, 1.09], "C": [1.51]}, "height_over_the_clean_face's_outermost_heavy_atom_ang": 0.5, "binding_energy_eV": {"r²SCAN": 289.88, "HSE06": 289.94, "PBEsol": 289.81}, "shifts": [{"from": "free EtOH's C bonded to 3 H and C", "eV": {"r²SCAN": -0.85, "HSE06": -0.81, "PBEsol": -0.96}, "initial-state_part_in_r²SCAN_eV": 0.45, "final-state_part_in_r²SCAN_eV": -1.3}], "in_r²SCAN": {"bader_charge_without_and_with_the_hole_e": [0.01, -1.11], "species'_gain_of_bader_electrons_with_the_hole": 0.11, "correction_for_the_hole's_images_already_included_eV": 2.91}}, {"line": "Ga 2p3/2", "atom": "Ga4", "which_is": "surface Ga bonded to 4 O, and to O of the species", "atoms_like_it_with_itself": 1, "bond_lengths_ang": {"O": [1.84, 1.91, 1.91, 1.94], "species O": [2.19]}, "height_over_the_clean_face's_outermost_heavy_atom_ang": -2.6, "binding_energy_eV": {"r²SCAN": 1122.21, "HSE06": 1122.38, "PBEsol": 1121.98}, "shifts": [{"from": "the substrate's own line", "eV": {"r²SCAN": 0.49, "HSE06": 0.53, "PBEsol": 0.49}, "initial-state_part_in_r²SCAN_eV": 0.15, "final-state_part_in_r²SCAN_eV": 0.34}], "in_r²SCAN": {"bader_charge_without_and_with_the_hole_e": [1.95, 2.34], "correction_for_the_hole's_images_already_included_eV": 2.51}}], "agreement_of_the_functionals": {"shifts_whose_sign_they_agree_on": 5, "shifts_whose_sign_they_disagree_on": 0, "their_mean_span": "0.15 eV, or 11% of the shifts' mean size"}, "clean_face's_top_atoms'_binding_energies_in_r²SCAN_eV": ["O bonded to H, Ga and In, 2.7 Å deep: 535.99", "O bonded to H, Ga and In, 0.3 Å deep: 537.20", "Ga bonded to 4 O, 2.0 Å deep: 1121.90", "Ga bonded to 4 O, 2.5 Å deep: 1122.23", "O bonded to H and Ga, 0.0 Å deep: 536.09", "O bonded to H and Ga, 0.4 Å deep: 536.46", "O bonded to H and 2 Zn, 1.8 Å deep: 536.45", "O bonded to H, In and Zn, 0.5 Å deep: 535.83", "Ga bonded to 5 O, 1.8 Å deep: 1122.26"], "structure": {"about": "In Å, with z along the outward normal. The atoms with lines are numbered, and the rest of the species and the slab's nearest atoms follow.", "cell_ang": [[10.829, 0.0, 0.0], [0.318, 10.751, 0.0], [0.0, 0.0, 23.0]], "atoms": ["O1 0.00 0.00 0.00", "C2 -0.93 1.09 0.10", "C3 -1.37 1.33 1.53", "Ga4 -0.39 -1.52 -1.54", "H -0.54 1.62 2.16", "H -1.83 0.42 1.94", "H -2.13 2.11 1.56", "H -1.78 0.83 -0.53", "H -0.46 1.99 -0.32", "H 0.86 0.34 0.37", "O -8.85 1.31 1.09", "O -0.91 -0.26 -2.78", "O -0.70 -3.10 -2.56", "O -1.62 -2.00 -0.16", "O 1.49 -1.95 -1.43", "H -1.39 -1.46 0.61", "H -9.26 2.18 1.22", "H -3.32 2.44 -1.23", "H -12.65 3.95 0.11", "O -3.85 1.75 -1.67", "O -13.08 3.84 -0.75", "Zn -11.86 3.78 -2.34", "O -9.74 4.08 0.70", "Ga -7.43 1.55 -0.01", "O -9.97 3.60 -2.25", "O -4.21 -0.60 0.73", "In -2.83 0.57 -3.20", "In 1.34 -3.57 -2.86", "Zn 0.49 -0.29 -4.15", "H -4.71 -0.54 1.55", "Ga -4.91 0.48 -0.72", "O -4.17 -0.79 -1.93", "Ga -8.91 4.31 -0.91", "O -6.84 0.05 -0.88"]}, "run_times": ["the ground state of a slab in VASP, in PBEsol and then r²SCAN and then HSE06, with its answer to a field (114 atoms): 1,521 s on 16 vCPUs (Intel Xeon).", "a core hole of a slab in VASP, in PBEsol and then r²SCAN and then HSE06, 4 runs (114 atoms): 770 to 1,368 s each on 16 vCPUs (AMD EPYC)."]}